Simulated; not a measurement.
{"formula": "SrYNpO6", "space_group": "P-31c", "property": "electric field gradients and quadrupole couplings", "method": {"name": "r²SCAN", "program": "dft", "known_error": "In our tests on 74 crystals, 83 quadrupole couplings of various elements lay typically 10% from the measured ones, and within 25% four times in five, though small ones can be far off."}, "notes": ["The gradients are for atoms at rest. Vzz is the tensor's principal value of largest size. A coupling is the size of eQVzz/h, for the isotope's tabulated quadrupole moment Q (Stone, IAEA, INDC(NDS)-0833, 2021). The gradients are calculated with harder PAW data than usual, which can change the gradients at elements other than Np by about a tenth.", "Spin–orbit coupling is left out, which can move the gradients at and beside Np. In our tests it moved some heavy elements' by next to nothing, and Bi's in Bi₂Se₃ by over half.", "The remaining notes are on the crystal's structure and ground state.", "Where empty 5f levels set the gap, that in r²SCAN can be far narrower than a hybrid functional's, and we haven't tested it against measurement.", "With spin–orbit coupling a gap in r²SCAN is usually too narrow, so it needn't be nearer the real one than the gap without."], "structure": {"cell": {"a": 5.809, "c": 9.96}, "sites": [["Sr", "2b", 0, 0, 0], ["Y", "2c", "1/3", "2/3", 0.25], ["Np", "2d", "2/3", "1/3", 0.25], ["O", "12i", 0.0309, 0.3825, 0.6425]], "relaxed_in": "r²SCAN", "starting_structure": "a calculated one from the Alexandria database"}, "values": {"sites": {"Sr": {"Vzz_1e21_V_per_m2": 1.73, "asymmetry": 0.0, "isotope": "87Sr", "quadrupole_coupling_size_MHz": 12.8, "highest_NQR_line_MHz": 2.13}, "Y": {"Vzz_1e21_V_per_m2": 8.47, "asymmetry": 0.0}, "Np": {"Vzz_1e21_V_per_m2": 30.5, "asymmetry": 0.0, "Vzz_axis": "along c"}, "O": {"Vzz_1e21_V_per_m2": 3.06, "asymmetry": 0.18, "isotope": "17O", "quadrupole_coupling_size_MHz": 1.89, "highest_NQR_line_MHz": 0.564}}}, "ground_state": {"method": "r²SCAN", "program": "dft", "energy_above_hull_meV_per_atom": 96, "magnetic_order": "none"}, "run_times": {"this_property": ["r²SCAN single point with electric field gradients (18 atoms, 196 k-points, 800 eV cutoff): 69 s on 4 vCPUs (Intel Xeon)."]}}